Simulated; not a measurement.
{"formula": "Ir8In", "space_group": "I4/mmm", "property": "plasma frequency and Fermi velocity", "method": {"name": "r²SCAN", "program": "The DFT code and BoltzTraP2 26.3.1", "known_error": "In our tests on 28 metals, its plasma frequencies missed the measured ones by 13% in the median and were mostly too high, most of all in the magnets Fe and FeSn, at 1.7 and 2.6 times the measured."}, "notes": ["BoltzTraP2 interpolated the bands from 7017 irreducible k-points. The sums over the Fermi surface are at 300 K, without spin–orbit coupling. The plasma frequency is Drude's, unscreened. All electrons are taken to have one mean free path λ, which isn't calculated. Correlations that make electrons heavier are left out."], "values": {"plasma_frequency_eV": 4.26, "rms_fermi_velocity_1e5_m_per_s": 3.0, "resistivity_times_mean_free_path_1e-16_ohm_m2": 8.95, "lowest_plasma_frequency_eV": 3.84, "highest_plasma_frequency_eV": 4.99, "resistivity_times_mean_free_path_along_best_axis_1e-16_ohm_m2": 6.78, "resistivity_times_mean_free_path_along_worst_axis_1e-16_ohm_m2": 10.6}, "structure": {"cell": {"a": 8.27, "c": 3.898}, "sites": [["Ir", "8h", 0.3253, 0.3253, 0], ["Ir", "8i", 0.3355, 0, 0], ["In", "2a", 0, 0, 0]], "relaxed_in": "r²SCAN", "starting_structure": "a calculated one from the Alexandria database"}, "ground_state": {"method": "r²SCAN", "program": "dft", "energy_above_hull_meV_per_atom": 121, "magnetic_order": "none"}, "notes_on_the_results": {"notes": ["The plasma frequency is 3.84 eV in the ab plane and 4.99 along c, with a root mean square of 4.26. On their own k-mesh, these sums have 1.14 states per eV and atom at the Fermi level.", "The resistivity times λ is 10.6 × 10⁻¹⁶ Ω m² in the ab plane and 6.78 along c, with a harmonic mean of 8.95."]}, "run_times": {"this_property": ["r²SCAN single point with band energies, 2 runs (9 atoms, 320 k-points): 20 s (bands at 78 k-points) and 26 s (bands at 159 k-points) on 4 vCPUs (Intel Xeon).", "r²SCAN single point with band energies, 15 runs (9 atoms, 320 k-points): from 16 s (bands at 320 k-points) to 38 s (bands at 1,209 k-points) on 16 vCPUs, summing to 6.1 min.", "BoltzTraP2, band interpolation and Boltzmann transport, 5 runs (9 atoms, 11 bands): from 4 s (78 irreducible k-points) to 45 s (2,418 irreducible k-points) on 4 vCPUs (Intel Xeon), summing to 73 s.", "BoltzTraP2, band interpolation and Boltzmann transport (9 atoms, 11 bands, 7,017 irreducible k-points): 3.3 min on 32 vCPUs (AMD EPYC).", "Together these used 3.5 vCPU-hours."]}}